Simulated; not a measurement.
{"formula": "ZrWMoO8", "space_group": "P3m1", "property": "relaxed structure and formation energy", "method": {"name": "r²SCAN+rVV10", "program": "dft", "known_error": "On layered crystals in our tests, it missed measured formation enthalpies by 0.08 eV per atom and volumes by 1.9% on average. Its competing phases and elements may have used any of our builds. Put on one zero, their energies agreed within 0.13 meV per atom in nine of ten, but about one magnetic run in fifty ended in another state."}, "notes": ["The values with spin–orbit coupling rest on a further run, with no atom moved. All the others leave it out.", "The hull is built from a list of measured and predicted phases of these elements, in the same method. Most of those were relaxed by a learned potential and then loosely by DFT, which in a few left the potential's cell as it was.", "In our tests the cohesive energies of 22 transition metals missed by 0.4 eV per atom on average, and a compound carries its elements' errors in proportion.", "A label such as O1 counts that element's sites, in the structure's order.", "In a wide-gap oxide of Ti, V, Nb, Ta, Mo or W, the gap in r²SCAN+rVV10 is typically 0 to 15% below the measured edge of absorption, by our tests."], "caution": "Some of these results are doubtful; see the notes after them.", "values": {"formation_energy_eV_per_atom": -2.591, "energy_above_hull_meV_per_atom": 58, "cohesive_energy_eV_per_atom": 6.52, "band_gap_eV": 3.74, "gap_is_direct": false, "least_direct_gap_eV": 3.76, "density_g_per_cm3": 4.96, "volume_Å3_per_atom": 15.2, "magnetic_order": "none", "formation_energy_with_spin_orbit_eV_per_atom": -2.586, "band_gap_with_spin_orbit_eV": 3.69, "least_direct_gap_with_spin_orbit_eV": 3.69, "dimensions_of_bonding": 2, "is_polar": true, "nearest_neighbours_Å": {"Mo–O": 1.7, "W–O": 1.72, "Zr–O": 2.08}, "neighbours": {"Zr": "6 O at 2.08 Å [ZrO₆ octahedron]", "W": "4 O (1 at 1.72 and 3 at 1.79 Å) [WO₄ tetrahedron]", "Mo": "4 O (1 at 1.70 and 3 at 1.79 Å) [MoO₄ tetrahedron]", "O1": "1 W at 1.72 Å", "O2": "1 Mo at 1.70 Å", "O3": "1 W at 1.79 Å and 1 Zr at 2.08 Å (W–O–Zr 164°)", "O4": "1 Mo at 1.79 Å and 1 Zr at 2.08 Å (Mo–O–Zr 164°)"}, "shortest_distances_of_other_pairs_Å": {"Zr–Mo": 3.83, "Zr–W": 3.83, "W–Mo": 4.0}, "lowest_mixture_of_other_formulas": [{"formula": "ZrMo2O8", "space_group": "C2/c", "share_of_atoms": 0.5, "formation_energy_eV_per_atom": -2.566, "structure_is_from": "the Materials Project"}, {"formula": "WO3", "space_group": "P-1", "share_of_atoms": 0.364, "formation_energy_eV_per_atom": -2.332, "structure_is_from": "the Materials Project"}, {"formula": "ZrO2", "space_group": "P2_1/c", "share_of_atoms": 0.136, "formation_energy_eV_per_atom": -3.802, "structure_is_from": "the Materials Project"}], "energy_above_that_mixture_meV_per_atom": 58}, "structure": {"cell": {"a": 5.938, "c": 5.476}, "sites": [["Zr", "1a", 0, 0, 0], ["W", "1b", "1/3", "2/3", 0.3131], ["Mo", "1c", "2/3", "1/3", 0.689], ["O", "1b", "1/3", "2/3", 0.6272], ["O", "1c", "2/3", "1/3", 0.3783], ["O", "3d", 0.1671, 0.8329, 0.2132], ["O", "3d", 0.832, 0.168, 0.7893]], "relaxed_in": "r²SCAN+rVV10", "before_relaxation": {"source": "a calculated one from the Materials Project", "space_group": "P3m1", "cell": {"a": 5.962, "c": 6.473}, "sites": [["Zr", "1a", 0, 0, 0], ["W", "1b", "1/3", "2/3", 0.2841], ["Mo", "1c", "2/3", "1/3", 0.7207], ["O", "1b", "1/3", "2/3", 0.5551], ["O", "1c", "2/3", "1/3", 0.4535], ["O", "3d", 0.1662, 0.8338, 0.188], ["O", "3d", 0.8324, 0.1676, 0.8158]]}}, "notes_on_the_results": {"notes": ["DFT reaches this structure both by itself and after a learned potential has taken the relaxation's first steps. No distortion of lower symmetry was looked for, except any that an order of spins or orbitals brings, so the crystal may be unstable against one.", "In a separate calculation of its elastic constants at 0 K, a strain lowered the structure's energy, so it came out mechanically unstable. These values are for it undistorted.", "The crystal's relaxation moved far from the starting structure.", "Through its 6 O, Zr shares corners with 3 W and 3 Mo. Through its 4 O, W shares corners with 3 Zr. Through its 4 O, Mo shares corners with 3 Zr.", "The strongest bonds, judged by their lengths, form layers, and the shortest contact between those is O–O at 3.10 Å.", "The formation energy is relative to ω-Zr (lower in r²SCAN+rVV10 than its usual form), bcc W, bcc Mo and O₂ molecules.", "Another structure of this formula, one from the Materials Project in space group R3, lies 19 meV per atom below the crystal. That structure has a formation energy of −2.610 eV per atom and 14.7 Å³ per atom, and is listed with 33 atoms in its primitive cell. On its own mesh of k-points, that structure's gap is 3.4 eV in r²SCAN+rVV10.", "No moments survive from a start with parallel spins.", "The band gap is indirect, from a point near k = (0, 0.25, 0.12) to Γ. The least direct gap lies at Γ. Here k is in the reciprocal axes of the conventional cell."]}, "run_times": {"relaxation_and_ground_state": ["r²SCAN+rVV10 single point, 3 runs (11 atoms): from 9 s (48 k-points) to 20 s (4×4×4 k-mesh, spin-polarised) on 4 vCPUs (AMD EPYC), summing to 43 s.", "r²SCAN+rVV10 relaxation, 4 runs (11 atoms): from 10 s (48 k-points, 2 steps) to 28 s (4×4×4 k-mesh, 11 steps) on 4 vCPUs (AMD EPYC), summing to 71 s.", "r²SCAN+rVV10 relaxation (11 atoms, 336 k-points, 2 steps): 9 s on 16 vCPUs (AMD EPYC).", "r²SCAN+rVV10 single point with band energies, 2 runs (11 atoms, 80 k-points): 10 s (bands at 16 k-points) and 14 s (bands at 52 k-points) on 4 vCPUs (AMD EPYC).", "r²SCAN+rVV10+SOC single point with band energies (11 atoms, 48 k-points, bands at 10 k-points): 10 s on 16 vCPUs (AMD EPYC).", "Together these used 14 vCPU-minutes."]}}